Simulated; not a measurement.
{"formula": "YCu", "space_group": "Pm-3m", "property": "relaxed structure and ground state", "method": {"name": "PBE+D3", "program": "dft", "in_general": "The crystal is relaxed with density functional theory in a plane-wave PAW code, using PBE+D3, with spin. That is PBE, a GGA functional, with the D3(BJ) correction for dispersion forces. DFT starts from a learned potential's guess (PET-MAD or PET-OMat) where that lies near the starting structure, and from the starting structure too where the guess goes far. A few collinear magnetic orders are tried wherever a moment survives, and the relaxation keeps the starting symmetry unless such an order lowers it. All this is at 0 K, for perfectly ordered crystals, without zero-point energy, spin–orbit coupling or a Hubbard U."}, "structure": {"cell": {"a": 3.428}, "sites": [["Y", "1a", 0, 0, 0], ["Cu", "1b", 0.5, 0.5, 0.5]], "relaxed_in": "PBE+D3", "starting_structure": "a calculated one from the Materials Project", "before_relaxation": {"space_group": "Pm-3m", "cell": {"a": 3.458}, "sites": [["Y", "1a", 0, 0, 0], ["Cu", "1b", 0.5, 0.5, 0.5]]}}, "values": {"volume_Å3_per_atom": 20.14, "density_g_per_cm3": 6.29, "formation_energy_eV_per_atom": -0.214, "band_gap_eV": 0.0, "magnetic_order": "none"}, "notes_on_the_results": {"notes": ["Relaxed YCu: space group Pm-3m, 2 atoms in the primitive cell, 20.14 Å³ per atom, 6.29 g/cm³", "Neighbours: Y has 8 Cu at 2.97 Å and 6 Y at 3.43 Å. Cu has 8 Y at 2.97 Å and 6 Cu at 3.43 Å.", "Formation energy: −0.214 eV per atom, from hcp Y (space group P6_3/mmc) and fcc Cu (space group Fm-3m).", "Magnetism: no moments. No lower state came from starting with parallel or opposed spins.", "Band gap (PBE+D3): none, so it is a metal. The density of states at the Fermi level, averaged over about 0.1 eV, is 0.56 per eV per atom."]}, "run_times": {"this_calculation": ["PBE+D3 single point, 10 runs: from 4 s (2 atoms, 256 k-points, spin-polarised) to 8 s (4 atoms, 864 k-points, spin-polarised, light settings) on 4 vCPUs (AMD EPYC), summing to 48 s.", "PBE+D3 relaxation, 2 runs (2 atoms): 5 s (2,000 k-points, 6 steps) and 8 s (5,324 k-points, 4 steps) on 4 vCPUs (AMD EPYC).", "PBE+D3 single point with band energies (2 atoms, 1,024 k-points, bands at 190 k-points): 5 s on 4 vCPUs (AMD EPYC).", "s-dftd3, D3 dispersion energies at several volumes (2 atoms): 1 s on 4 vCPUs (Intel Xeon).", "Together these used 4.5 vCPU-minutes."]}}